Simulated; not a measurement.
{"formula": "CuMg6ZnO8", "space_group": "P4/mmm", "property": "magnetic ground state among collinear orders", "method": {"name": "r²SCAN+U (U = 3 eV on Cu)", "program": "dft", "known_error": "It can choose the wrong order, or give one to a crystal that really has none, and on three antiferromagnets of divalent Cu in our tests, r²SCAN with a U made the strongest coupling 1.3 to 1.9 times the measured one. Its competing phases and elements may have used any of our builds. Put on one zero, their energies agreed within 0.13 meV per atom in nine of ten, but about one magnetic run in fifty ended in another state."}, "notes": ["The moments are spins alone, and a site's is that within a sphere whose radius is about 0.4 of its atom's shortest bond.", "A label such as O2 counts that element's sites, in the structure's order.", "In our tests on ten oxides and oxychlorides of divalent Cu, the gap in r²SCAN with a U missed measured ones by 0.4 eV on average, and was from 1.0 too narrow to 0.4 too wide."], "caution": "Some of these results are doubtful; see the notes after them.", "structure": {"cell": {"a": 4.25, "c": 8.308}, "sites": [["Cu", "1a", 0, 0, 0], ["Mg", "1b", 0, 0, 0.5], ["Mg", "1d", 0.5, 0.5, 0.5], ["Mg", "4i", 0, 0.5, 0.2459], ["Zn", "1c", 0.5, 0.5, 0], ["O", "2e", 0, 0.5, 0.5], ["O", "2f", 0, 0.5, 0], ["O", "2g", 0, 0, 0.2457], ["O", "2h", 0.5, 0.5, 0.2529]], "relaxed_in": "r²SCAN+U (U = 3 eV on Cu)", "starting_structure": "a calculated one from the Alexandria database"}, "values": {"magnetic_order": "antiferromagnetic", "kind_of_order_is_decided_in_this_method": false, "net_moment_μB_per_formula_unit": 0.0, "site_moments_μB": {"Cu": [0.7, -0.7], "O2": [0.04, -0.04, 0.0], "O3": [0.08, -0.08]}, "list_of_orders": [{"order": "spins opposed in none of the Cu–Cu pairs at 4.24 Å and all at 8.33 Å", "energy_meV_per_magnetic_atom": -0.1}, {"order": "parallel spins", "energy_meV_per_magnetic_atom": 0}, {"order": "the ground state's order (spins opposed in half of the Cu–Cu pairs at 4.24 Å and all at 8.33 Å)", "energy_meV_per_magnetic_atom": 1.0}, {"order": "spins opposed in half of the Cu–Cu pairs at 4.24 Å and none at 8.33 Å", "energy_meV_per_magnetic_atom": 1.0}, {"order": "spins opposed in all of the Cu–Cu pairs at 4.24 Å and none at 8.33 Å", "energy_meV_per_magnetic_atom": 3.4}]}, "ground_state": {"method": "r²SCAN+U", "program": "dft", "energy_above_hull_meV_per_atom": 39}, "notes_on_the_results": {"notes": ["By their coarse meshes of k-points, the list's energies can be several meV off.", "The magnetic order is undecided, since the lowest states are too close to rank with confidence. One of them has a net moment of 1.0 μB per formula unit, and the values are for another. Spins are opposed in half of the Cu–Cu pairs at 4.25 Å and in all at 6.01 Å. The spins form alternating (101) layers, 3.8 Å apart. The pairs that O bridges at over 140° are Cu–O–Cu at 4.25 Å (180°), half opposed.", "This is the lowest state found from eight collinear starts. The list's distances and energies, per Cu, are from rougher runs with fewer k-points, on the structure relaxed from parallel spins. With the two compared states relaxed and with the full k-points, this state lies 0.4 meV per Cu below parallel spins. The order that is lowest in the list has no final run to set against this one, so the pattern of the opposed spins is in doubt. The list leaves out further states, from +5.9 up. In the list, the states at −0.1 and 0 are metals.", "The electrons with a U may settle in several states, and this is the lowest that a search found in this cell."]}}